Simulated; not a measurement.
{"formula": "Zr4Co2In3Ga2", "space_group": "P2/m", "property": "plasma frequency and Fermi velocity", "method": {"name": "r²SCAN", "program": "The DFT code and BoltzTraP2 26.3.1", "known_error": "In our tests on 28 metals, its plasma frequencies missed the measured ones by 13% in the median and were mostly too high, most of all in the magnets Fe and FeSn, at 1.7 and 2.6 times the measured."}, "notes": ["BoltzTraP2 interpolated the bands from 1005 irreducible k-points. The sums over the Fermi surface are at 300 K, without spin–orbit coupling. The plasma frequency is Drude's, unscreened. All electrons are taken to have one mean free path λ, which isn't calculated. Correlations that make electrons heavier are left out.", "These are the figures of the magnetic order that is given, and can change much with that order.", "The remaining notes are on the crystal's structure and ground state.", "r²SCAN puts the magnetic metals Cr, Fe and Co too low in energy beside many of their compounds, so one that has been made can seem unstable, most of all where that element is among its competing phases.", "r²SCAN can give a metal moments that are too large, or that the real one lacks, and can choose the wrong order."], "structure": {"cell": {"a": 7.351, "b": 3.248, "c": 8.814, "beta": 92.67}, "sites": [["Zr", "2m", 0.2942, 0, 0.5702], ["Zr", "2m", 0.3344, 0, 0.1364], ["Co", "2n", 0.4311, 0.5, 0.3609], ["In", "1b", 0, 0.5, 0], ["In", "2n", 0.0516, 0.5, 0.3297], ["Ga", "2n", 0.3405, 0.5, 0.8528]], "relaxed_in": "r²SCAN", "starting_structure": "a calculated one, made by putting other elements into a structure from the Materials Project or the Crystallography Open Database and relaxing it with the learned potential PET-OMat"}, "values": {"plasma_frequency_eV": 2.62, "rms_fermi_velocity_1e5_m_per_s": 3.75, "resistivity_times_mean_free_path_1e-16_ohm_m2": 28.3, "lowest_plasma_frequency_eV": 1.64, "highest_plasma_frequency_eV": 3.57, "resistivity_times_mean_free_path_along_best_axis_1e-16_ohm_m2": 16.5, "resistivity_times_mean_free_path_along_worst_axis_1e-16_ohm_m2": 64.2}, "ground_state": {"method": "r²SCAN", "program": "dft", "energy_above_hull_meV_per_atom": 47, "magnetic_order": "antiferromagnetic"}, "notes_on_the_results": {"notes": ["The plasma frequency is 3.57 eV along b, 2.28 at 14° from [101] and 1.64 at 24° from a, with a root mean square of 2.62. On their own k-mesh, these sums have 0.36 states per eV and atom at the Fermi level.", "The resistivity times λ is 16.5 × 10⁻¹⁶ Ω m² along b, 34.0 at 14° from [101] and 64.2 at 24° from a, with a harmonic mean of 28.3."]}, "run_times": {"this_property": ["r²SCAN single point with band energies, 9 runs (22 atoms, 240 k-points, spin-polarised): from 72 s (bands at 55 k-points) to 3.3 min (bands at 320 k-points) on 16 vCPUs (AMD EPYC), summing to 21 min.", "BoltzTraP2, band interpolation and Boltzmann transport, 4 runs (22 atoms, 22 bands): from 5 s (55 irreducible k-points) to 11 s (1,005 irreducible k-points) on 4 vCPUs (AMD EPYC), summing to 28 s.", "Together these used 5.7 vCPU-hours."]}}